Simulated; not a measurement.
{"reaction": "[Ir(OH)₆]²⁻ + e⁻ ⇌ [Ir(OH)₆]³⁻", "what": "Reduction of Ir(IV) with only water's ligands, at a net charge of −2, to Ir(III), with no proton", "about": "An equilibrium in water at 25 °C and infinite dilution, of the sort that decides what wet etches, cleans and polishes dissolve and keep in solution. A complex here has one central atom, and is given in its lowest form found, with whatever number of bound waters that has. Ions and ligands are crossed to fill series, so many of these species would really precipitate, polymerise or react further, or form too slowly to be seen, and none of that is considered.", "series": ["Reduction of M(IV) with only water's ligands, at a net charge of −2, to M(III), with no proton", "Reduction of Ir(IV) with only water's ligands, at a net charge of q, to Ir(III), with no proton"], "method": {"solvent": "There are two models of the water, both inside a continuum. The fuller one gives each solute 12 explicit outer waters, beyond any that are bound to its centre. The other has no outer waters. The continuum has no hydrogen bonds, and hydrates small or highly charged ions too weakly, so without outer waters a reaction that neutralises charge is often too favourable by many powers of ten.", "structures": "The learned potential OrbMol-v2, with a cheap continuum and corrections from DFT, searched the number of bound waters, the donors, the protons' places, the shape and the conformation. The lowest forms were then relaxed in B3LYP-D4 by PySCF, in C-PCM water with SMD's radii, with def2-SVP on H to F, def2-TZVP on heavier atoms (less the main groups' f functions), and diffuse functions on N, chalcogens and halogens. They were ranked by their free energy in ωB97M-V, the main method, less 8 kJ/mol for each bound water, which is our estimate of its gain from outer waters. The lowest was given outer waters, as were any close second and any likely form with one or two more bound waters, which may last only among outer ones. The lowest of those was then taken, by that method and the potential's vibrations, or by DFT's own where those were in doubt. It's used in every method. The model with no outer waters uses the form from which that cluster was begun, which needn't be its own lowest. Except under its clusters, a species is described below as it is with no outer waters.", "outer_waters": "The learned potential searched about 250 arrangements of the outer waters on that form, and B3LYP-D4 relaxed the whole of the likeliest cluster in which the solute keeps its protons and ligands. Its vibrations are from one-sided differences of DFT's forces, less the potential's estimate of their anharmonic error. A solute X has the chemical potential of X(H₂O)₁₂, less that of (H₂O)₁₂ at a twelfth of the liquid's concentration. One minimum so stands for the liquid's many arrangements. Bound waters may come off as it relaxes, which leaves more than 12 outer ones, and those further ones are subtracted at water's own chemical potential. The solute's conformation isn't searched again among the waters, so it may keep an inner hydrogen bond that they would really open. A free ligand, or an ion with only water's ligands, usually has the mean of two or three independent searches. Any CCSD(T) value with outer waters is ωB97M-V's, plus what CCSD(T) changes in the reaction without them, in which each proton is for this counted as H₃O⁺ less H₂O. There is none if a species has another form among the waters.", "free_energies": "All methods share the terms for nuclear motion: a rigid rotor with B3LYP-D4's unscaled harmonic vibrations, from differences of its forces, with Grimme's free-rotor entropy for modes under about 100 cm⁻¹. Small imaginary wavenumbers, which waters' nearly free turns often give, count as real. The terms include the spin's multiplicity and the symmetry number, which for a complex and its clusters is that of its donors on the nearest ideal polyhedron, halved if it's chiral and its ligand isn't. A linear complex has the whole molecule's, if that is larger. Other forms, conformers and orbital degeneracy aren't counted. Solutes are at 1 mol/L, and water is the pure liquid.", "stand_ins": "So it searched again, with a closed-shell element standing in for the centre, for the forms and outer waters of [Ir(OH)₆]²⁻, and for the forms and outer waters of [Ir(OH)₆]³⁻. DFT relaxed both results with the real element, and the second was taken if it was clearly lower or a new form.", "energies": "Final energies are single points by PySCF, in the def2-TZVPD basis with density fitting, in SMD's continuum of water at 25 °C, with SMD18's radii for Br and I and at least 2 Å for each metal. Elements past Kr have def2's scalar-relativistic core potentials, and there is no other relativity, no spin–orbit coupling and no counterpoise correction. The second continuum is C-PCM, with 1.2 times the van der Waals radii (1.32 Å for H, and at least 2.4 Å for metals) and no surface tensions. The values in a vacuum are on the same structures. There most ions with two or more negative charges don't bind their last electrons, which only the basis holds in. Open shells are unrestricted. Several fillings of the centre's open shell were tried where its levels lie close.", "water": "With outer waters, a water molecule's chemical potential is the step from (H₂O)₁₂ to (H₂O)₁₃, by the means of about 16 searches of each. Without them, it's that of one molecule in the continuum, at 55.34 mol/L.", "protons": "With outer waters, the proton's chemical potential is calculated, as the step from (H₂O)₁₂ to H⁺(H₂O)₁₂. Without them it isn't calculated: its hydration free energy is −1112.5 kJ/mol, which Tissandier and colleagues derived from measurements (as given by Kelly, Cramer and Truhlar, J. Phys. Chem. B 111, 408).", "electrons": "The electron is at the standard hydrogen electrode, with H₂ gas at 1 bar calculated in the same method.", "properties": "Charges, spins and Wiberg's bond orders are of ωB97M-V's orbitals in SMD, in intrinsic atomic orbitals that are built on the free atoms' Hartree–Fock orbitals. The frontier levels are that calculation's too, where the lowest empty one is often a diffuse state, and the dipole is about the centre of mass.", "tests": "Of 464 species that were searched again with twice the starts, 13 came out over 14 kJ/mol lower with outer waters, which is 2.5 powers of ten in a constant, and 13 as much higher. The largest fall was 25 kJ/mol. Of 925 searches of outer waters on ions that had several, 1 ended over 25 kJ/mol above their middle one, or the lower of two. Such a stray is left out, but wouldn't be noticed in a complex with a ligand, which nearly always has only one. In 189 reactions with no outer waters, ωB97M-V/def2-QZVPPD was 2.9 kJ/mol from the main method on average (4.2% of their free energies' mean size). In 189 reactions with no outer waters, ωB97M-V by Psi4 was 0.9 kJ/mol from the main method on average (1.3% of their free energies' mean size).", "runs": "The runs below include those on rival forms, whose warnings needn't apply to the forms that are used."}, "results": [{"model": "with 12 outer waters", "equation": "[Ir(OH)₆]²⁻ + e⁻ ⇌ [Ir(OH)₆]³⁻", "known_error": "Against 76 potentials that were measured, or follow from measured constants, ωB97M-V's values with 12 outer waters were 0.20 V off on average (34% of their mean size), with a mean error of +0.12. The other methods' average misses were: PBE0-D3(BJ) 0.19, r²SCAN-D4 0.31, CCSD(T) 0.08 (on 12). Between like-charged cases that differ only in the ion or the ligand, the 104 changes were off by 35% of their measured mean size, and 96% of the 83 of 0.2 V or more had the right sign. Within one oxidation state, the 46 changes were off by 14% of their measured mean size, and 100% of the 35 of 0.2 V or more had the right sign. The check of ωB97M-V, whose marks were 0.3 V, 50% and 85%, was passed. For the 47 with only water's ligands, the mean error was +0.14, with a standard deviation of 0.27. Too few have this case's charges or this ion to give an error for those.", "scatter": "Independent searches of one solute's outer waters scatter by about 6 kJ/mol, which here is a standard deviation of about 0.05 in the value.", "standard potential against the hydrogen electrode, in V": {"ωB97M-V": -0.16, "PBE0-D3(BJ)": -0.33, "r²SCAN-D4": -0.59}, "agreement": "The 3 methods agree in sign, and span 0.43, or 269% of ωB97M-V's value. They share the structures and the model of the water, whose errors aren't in that spread."}, {"model": "with no outer waters", "equation": "[Ir(OH)₆]²⁻ + e⁻ ⇌ [Ir(OH)₆]³⁻", "known_error": "Against 76 potentials that were measured, or follow from measured constants, ωB97M-V's values with no outer waters were 0.47 V off on average (83% of their mean size), with a mean error of +0.43. The other methods' average misses were: PBE0-D3(BJ) 0.36, r²SCAN-D4 0.27, LC-ωPBE-D3(BJ) 0.44, CCSD(T) 0.29 (on 12). Between like-charged cases that differ only in the ion or the ligand, the 104 changes were off by 29% of their measured mean size, and 99% of the 83 of 0.2 V or more had the right sign. Within one oxidation state, the 46 changes were off by 18% of their measured mean size, and 100% of the 35 of 0.2 V or more had the right sign. The check of ωB97M-V, whose marks were 0.3 V, 50% and 85%, was missed. For the 47 with only water's ligands, the mean error was +0.43, with a standard deviation of 0.37. Too few have this case's charges or this ion to give an error for those.", "standard potential against the hydrogen electrode, in V": {"ωB97M-V": -0.69, "PBE0-D3(BJ)": -1.15, "r²SCAN-D4": -1.38, "LC-ωPBE-D3(BJ)": -1.03}, "agreement": "The 4 methods agree in sign, and span 0.69, or 100% of ωB97M-V's value. They share the structures and the model of the water, whose errors aren't in that spread.", "in_another_continuum": {"ωB97M-V in C-PCM": -1.24}}], "free_energy's_parts_kJ_per_mol, with H₂ as the reductant": {"ωB97M-V energy in a vacuum": 2227.5, "ωB97M-V SMD solvation": -1017.9, "the protons' cited hydration": -1112.5, "B3LYP-D4 nuclear motion, with spin and symmetry": -30.5, "total with no outer waters": 66.5, "ωB97M-V change to the model with outer waters": -51.5, "total with 12 outer waters": 15.0}, "species": [{"species": "[Ir(OH)₆]²⁻", "spin": "doublet", "spins_tried": ["doublet"], "ωB97M-V_⟨S²⟩": 0.752, "coordination_number": 6, "shape": "octahedral", "bonds_to_the_centre": [{"donor": "OH", "B3LYP-D4_lengths_Å": [1.999, 1.999, 2.0, 2.0, 2.061, 2.061], "ωB97M-V_bond_orders": [0.54, 0.54, 0.54, 0.54, 0.44, 0.44]}], "ωB97M-V_charges_e": {"Ir": 1.68, "OH, on average": -0.61}, "ωB97M-V_spin_on_the_centre": 0.78, "most_positive_proton": {"on": "O", "ωB97M-V_charge_e": 0.369, "B3LYP-D4_bond_length_Å": 0.97}, "ωB97M-V_levels_eV": {"highest filled": -8.382, "lowest empty": -0.1}, "ωB97M-V_dipole_D": 2.74, "ωB97M-V_SMD_solvation_energy_kJ_per_mol": -937.6, "B3LYP-D4_zero_point_energy_kJ_per_mol": 208.0, "B3LYP-D4_symmetric_stretch_of_the_bonds_to_the_centre_cm⁻¹": 589, "symmetry_number": 24, "searched": {"relaxations by the learned potential": 528, "constitutions ranked by DFT": 9, "forms that DFT began to relax": 17}, "B3LYP-D4_harmonic_wavenumbers_cm⁻¹": "152 158 202 206 207 214 219 235 237 252 262 303 306 409 411 476 489 491 501 524 589 870 872 879 881 921 932 3751 3752 3754 3756 3784 3785", "B3LYP-D4_atoms_Å": "Ir 0.000 0.000 0.000; O -1.316 -1.362 -0.813; O 1.469 -1.357 -0.033; O -0.559 -0.644 1.809; O -1.416 1.410 0.065; O 1.335 1.320 0.849; O 0.505 0.594 -1.841; H -2.226 1.024 -0.303; H 1.106 -2.161 -0.437; H 0.861 2.153 0.991; H 1.170 1.294 -1.747; H -1.269 -1.264 -1.775; H -0.060 -0.129 2.463", "its_clusters_with_outer_waters": [{"hydrogen_bonds_given_to_the_outer_waters": 3, "hydrogen_bonds_taken_from_them": 10, "ωB97M-V_charge_on_them_e": -0.84, "B3LYP-D4_bonds_to_the_centre_Å": {"OH": [1.982, 1.988, 2.004, 2.012, 2.055, 2.062]}, "ωB97M-V_chemical_potential_less_that_with_no_outer_waters_kJ_per_mol": -60.5}, {"hydrogen_bonds_given_to_the_outer_waters": 5, "hydrogen_bonds_taken_from_them": 10, "ωB97M-V_charge_on_them_e": -0.8, "B3LYP-D4_bonds_to_the_centre_Å": {"OH": [1.986, 1.989, 2.005, 2.009, 2.063, 2.065]}, "ωB97M-V_chemical_potential_less_that_with_no_outer_waters_kJ_per_mol": -48.5}, {"hydrogen_bonds_given_to_the_outer_waters": 5, "hydrogen_bonds_taken_from_them": 9, "ωB97M-V_charge_on_them_e": -0.71, "B3LYP-D4_bonds_to_the_centre_Å": {"OH": [1.989, 1.989, 2.001, 2.009, 2.06, 2.068]}, "ωB97M-V_chemical_potential_less_that_with_no_outer_waters_kJ_per_mol": -44.0}], "the_first_cluster's_B3LYP-D4_atoms_Å": "Ir 0.000 0.000 0.000; O -1.339 -1.026 -1.174; O 1.446 -1.279 -0.567; O -0.494 -1.219 1.512; O -1.380 1.288 0.603; O 1.356 1.010 1.180; O 0.433 1.158 -1.556; H -2.240 1.021 0.240; H 1.054 -1.918 -1.184; H 0.861 1.629 1.738; H 1.229 1.685 -1.363; H -1.197 -0.761 -2.097; H -0.057 -0.933 2.337; O -1.410 1.501 3.333; H -1.409 1.422 2.347; H -0.785 0.813 3.636; O -1.044 -3.700 -1.123; H -0.596 -3.864 -0.264; H -1.121 -2.705 -1.163; O 0.481 -0.487 4.193; H 0.331 -1.306 4.687; H 1.401 -0.553 3.823; O -3.861 -1.037 -0.258; H -2.946 -0.984 -0.652; H -3.692 -1.008 0.710; O 3.711 -0.285 -1.613; H 2.874 -0.673 -1.235; H 4.428 -0.742 -1.149; O -3.804 -3.842 -0.615; H -3.938 -2.877 -0.481; H -2.837 -3.906 -0.791; O 0.115 -3.829 1.435; H -0.161 -2.873 1.488; H 1.088 -3.758 1.379; O 2.823 -0.465 2.826; H 2.314 0.107 2.178; H 2.910 -1.322 2.356; O 2.759 -2.765 1.209; H 3.568 -3.097 0.793; H 2.306 -2.209 0.512; O -3.012 -1.124 2.407; H -2.079 -1.198 2.058; H -3.005 -0.272 2.873; O 3.056 2.217 -0.499; H 2.462 1.838 0.206; H 3.426 1.413 -0.924; O 0.077 -0.167 -3.829; H 0.303 0.361 -3.013; H 0.677 -0.926 -3.804"}, {"species": "[Ir(OH)₆]³⁻", "spin": "singlet", "spins_tried": ["singlet"], "coordination_number": 6, "shape": "octahedral", "bonds_to_the_centre": [{"donor": "OH", "B3LYP-D4_lengths_Å": [2.092, 2.092, 2.092, 2.092, 2.092, 2.092], "ωB97M-V_bond_orders": [0.41, 0.41, 0.41, 0.41, 0.41, 0.41]}], "ωB97M-V_charges_e": {"Ir": 1.27, "OH, on average": -0.71}, "most_positive_proton": {"on": "O", "ωB97M-V_charge_e": 0.349, "B3LYP-D4_bond_length_Å": 0.969}, "ωB97M-V_levels_eV": {"highest filled": -6.856, "lowest empty": 1.058}, "ωB97M-V_dipole_D": 0.01, "ωB97M-V_SMD_solvation_energy_kJ_per_mol": -1955.5, "B3LYP-D4_zero_point_energy_kJ_per_mol": 197.0, "B3LYP-D4_symmetric_stretch_of_the_bonds_to_the_centre_cm⁻¹": 472, "symmetry_number": 24, "searched": {"relaxations by the learned potential": 396, "constitutions ranked by DFT": 12, "forms that DFT began to relax": 12}, "B3LYP-D4_harmonic_wavenumbers_cm⁻¹": "129 146 147 179 183 193 196 199 206 213 214 226 228 246 250 420 426 427 472 478 478 747 762 765 794 809 815 3763 3763 3765 3766 3766 3766", "B3LYP-D4_atoms_Å": "Ir 0.000 0.000 0.000; O -0.469 -1.990 0.441; O 1.532 -0.619 -1.282; O 1.325 0.015 1.618; O -1.325 -0.015 -1.618; O -1.532 0.619 1.282; O 0.469 1.990 -0.441; H 0.097 -2.232 1.190; H -0.099 2.233 -1.188; H -0.806 -0.310 -2.381; H 1.942 0.193 -1.615; H 0.806 0.313 2.380; H -1.944 -0.193 1.613", "its_clusters_with_outer_waters": [{"hydrogen_bonds_given_to_the_outer_waters": 5, "hydrogen_bonds_taken_from_them": 12, "ωB97M-V_charge_on_them_e": -1.24, "B3LYP-D4_bonds_to_the_centre_Å": {"OH": [2.08, 2.083, 2.083, 2.083, 2.084, 2.084]}, "ωB97M-V_chemical_potential_less_that_with_no_outer_waters_kJ_per_mol": -114.9}, {"hydrogen_bonds_given_to_the_outer_waters": 5, "hydrogen_bonds_taken_from_them": 12, "ωB97M-V_charge_on_them_e": -1.25, "B3LYP-D4_bonds_to_the_centre_Å": {"OH": [2.08, 2.08, 2.081, 2.083, 2.084, 2.085]}, "ωB97M-V_chemical_potential_less_that_with_no_outer_waters_kJ_per_mol": -112.0}, {"hydrogen_bonds_given_to_the_outer_waters": 5, "hydrogen_bonds_taken_from_them": 12, "ωB97M-V_charge_on_them_e": -1.22, "B3LYP-D4_bonds_to_the_centre_Å": {"OH": [2.078, 2.083, 2.084, 2.086, 2.086, 2.088]}, "ωB97M-V_chemical_potential_less_that_with_no_outer_waters_kJ_per_mol": -101.7}], "the_first_cluster's_B3LYP-D4_atoms_Å": "Ir 0.000 0.000 0.000; O 0.043 -2.018 0.505; O 1.560 -0.322 -1.342; O 1.333 0.437 1.539; O -1.345 -0.439 -1.529; O -1.566 0.318 1.337; O -0.034 2.021 -0.504; H 0.840 -2.171 1.041; H -0.801 2.172 -1.084; H -0.871 -0.925 -2.222; H 1.762 0.525 -1.766; H 0.834 0.871 2.250; H -1.861 -0.552 1.650; O -0.164 -3.861 -1.330; H -0.054 -3.158 -0.605; H 0.483 -4.549 -1.114; O 3.492 1.782 0.796; H 3.181 2.217 -0.026; H 2.668 1.308 1.123; O 0.011 3.838 1.378; H -0.039 3.143 0.642; H -0.701 4.464 1.182; O -2.351 -2.650 1.486; H -2.899 -2.300 0.749; H -1.416 -2.479 1.173; O -3.755 1.326 0.371; H -2.892 0.969 0.778; H -4.168 1.870 1.056; O -3.650 -1.414 -0.713; H -2.757 -1.105 -1.067; H -4.009 -0.603 -0.311; O -2.545 1.834 -2.127; H -3.090 1.865 -1.313; H -2.080 0.950 -2.024; O -0.758 1.928 3.285; H -1.119 1.285 2.605; H -0.491 2.694 2.732; O 0.719 -1.998 -3.226; H 0.426 -2.752 -2.668; H 1.090 -1.353 -2.553; O 2.649 -1.789 2.027; H 3.238 -1.695 1.250; H 2.125 -0.932 1.972; O 3.956 -0.841 -0.348; H 3.041 -0.723 -0.752; H 4.084 0.031 0.078; O 2.234 2.777 -1.537; H 1.317 2.536 -1.173; H 2.199 3.726 -1.723"}], "run_times": ["a search by a learned potential (OrbMol-v2, with a cheap continuum), with single points by B3LYP-D4 in C-PCM water in PySCF, 3 runs (3 to 16 atoms): 18 to 165 s each on 8 vCPUs (AMD EPYC).", "relaxation of the likeliest forms by B3LYP-D4 in C-PCM water, in PySCF, 5 runs (13 atoms): 274 to 749 s each on 8 vCPUs (AMD EPYC).", "a search by a learned potential (OrbMol-v2, with a cheap continuum), with single points and forces by B3LYP-D4 in C-PCM water in PySCF, 3 runs (13 to 16 atoms): 131 to 136 s each on 8 vCPUs (AMD EPYC).", "a search by a learned potential (OrbMol-v2, with a cheap continuum and a closed-shell stand-in for the centre), with single points and forces by B3LYP-D4 in C-PCM water in PySCF, 2 runs (13 atoms): 144 to 162 s each on 8 vCPUs (AMD EPYC).", "relaxation of the likeliest forms by B3LYP-D4 in C-PCM water, in PySCF (3 atoms): 17 s on 4 vCPUs (AMD EPYC).", "vibrations by B3LYP-D4 in C-PCM water, in PySCF, 2 runs (2 to 3 atoms): 5 to 7 s each on 4 vCPUs (AMD EPYC).", "def2-TZVPD single points in PySCF, in four functionals in SMD water, and in ωB97M-V also in C-PCM and a vacuum, 8 runs (2 to 13 atoms): 5 to 410 s each on 4 vCPUs (AMD EPYC).", "vibrations by B3LYP-D4 in C-PCM water, in PySCF, 2 runs (13 atoms): 215 to 248 s each on 16 vCPUs (AMD EPYC).", "a search of outer waters by a learned potential (OrbMol-v2, with a cheap continuum), 6 runs (49 atoms): 929 to 1,255 s each on 32 vCPUs (AMD EPYC).", "relaxation with outer waters by B3LYP-D4 in C-PCM water, in PySCF, 12 runs (49 atoms): 465 to 1,596 s each on 16 vCPUs (AMD EPYC, Intel Xeon).", "a search of outer waters by a learned potential (OrbMol-v2, with a cheap continuum), with a closed-shell stand-in for the centre, 6 runs (49 atoms): 726 to 1,657 s each on 32 vCPUs (AMD EPYC, Intel Xeon).", "vibrations with outer waters by B3LYP-D4 in C-PCM water, in PySCF, 15 runs (49 atoms): 1,093 to 2,352 s each on 32 vCPUs (AMD EPYC, Intel Xeon).", "def2-TZVPD single points in PySCF, in three functionals in SMD water, 6 runs (49 atoms): 795 to 1,221 s each on 16 vCPUs (AMD EPYC, Intel Xeon).", "relaxation by B3LYP-D4 in C-PCM water, in PySCF (2 atoms): 17 s on 4 vCPUs (AMD EPYC)."]}